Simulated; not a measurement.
{"formula": "LuBiCl6", "space_group": "C2", "property": "relaxed structure and formation energy", "method": {"name": "r²SCAN+rVV10", "program": "dft", "known_error": "On layered crystals in our tests, it missed measured formation enthalpies by 0.08 eV per atom and volumes by 1.9% on average. Its competing phases and elements may have used any of our builds. Put on one zero, their energies agreed within 0.13 meV per atom in nine of ten, but about one magnetic run in fifty ended in another state."}, "notes": ["A learned potential took the relaxation's first steps, and DFT finished it. No distortion of lower symmetry was looked for, except any that an order of spins or orbitals brings, so the crystal may be unstable against one.", "The values with spin–orbit coupling rest on a further run, with no atom moved. All the others leave it out. In our tests on four compounds of Pb, formation energies lay 0.12 eV per atom below measured enthalpies on average without the coupling, and 0.03 below with it.", "The hull is built from a list of measured and predicted phases of these elements, in the same method. Most of those were relaxed by a learned potential and then loosely by DFT, which in a few left the potential's cell as it was.", "Without spin–orbit coupling, which lowers free atoms of Tl, Pb, Bi and Po, the cohesive energy is too high.", "A label such as Cl1 counts that element's sites, in the structure's order.", "Through its 6 Cl, Lu shares edges with 3 Bi. Through its 6 Cl, Bi shares edges with 3 Lu.", "Our list of phases has no other structure of this formula, so none was compared.", "Without spin–orbit coupling, the gap in r²SCAN+rVV10 of a compound of Pb, Bi or Po can be far wider than the real one, as it is in PbTe and Bi₂Te₃.", "With spin–orbit coupling a gap in r²SCAN+rVV10 is usually too narrow, so it needn't be nearer the real one than the gap without."], "values": {"formation_energy_eV_per_atom": -1.913, "energy_above_hull_meV_per_atom": 13, "cohesive_energy_eV_per_atom": 3.79, "band_gap_eV": 4.41, "gap_is_direct": false, "least_direct_gap_eV": 4.46, "density_g_per_cm3": 4.18, "volume_Å3_per_atom": 29.63, "magnetic_order": "none", "formation_energy_with_spin_orbit_eV_per_atom": -1.855, "band_gap_with_spin_orbit_eV": 3.28, "least_direct_gap_with_spin_orbit_eV": 3.35, "dimensions_of_bonding": 2, "is_polar": true, "nearest_neighbours_Å": {"Lu–Cl": 2.59, "Bi–Cl": 2.72}, "neighbours": {"Lu": "6 Cl at 2.59 Å [LuCl₆ octahedron]", "Bi": "6 Cl at 2.72 Å [BiCl₆ octahedron, angles 82 to 94°]", "Cl1": "1 Lu at 2.59 Å and 1 Bi at 2.72 Å", "Cl2": "1 Lu at 2.59 Å and 1 Bi at 2.72 Å", "Cl3": "1 Lu at 2.59 Å and 1 Bi at 2.72 Å"}, "shortest_distances_of_other_pairs_Å": {"Lu–Bi": 3.92}, "lowest_mixture_of_other_formulas": [{"formula": "BiCl3", "space_group": "Cmc2_1", "share_of_atoms": 0.5, "formation_energy_eV_per_atom": -1.23, "structure_is_from": "our own calculations"}, {"formula": "LuCl3", "space_group": "R-3", "share_of_atoms": 0.5, "formation_energy_eV_per_atom": -2.621, "structure_is_by_analogy": true}], "energy_above_that_mixture_meV_per_atom": 13}, "structure": {"cell": {"a": 6.815, "b": 11.796, "c": 6.314, "beta": 110.92}, "sites": [["Lu", "2a", 0, 0, 0], ["Bi", "2a", 0, 0.6678, 0], ["Cl", "4c", 0.2274, 0.8414, 0.2543], ["Cl", "4c", 0.2332, 0.0051, 0.7546], ["Cl", "4c", 0.2467, 0.1542, 0.2491]], "relaxed_in": "r²SCAN+rVV10", "before_relaxation": {"source": "a guess, made by putting other elements into another crystal's structure, and relaxing or resizing it with learned potentials", "space_group": "C2", "cell": {"a": 6.898, "b": 11.933, "c": 6.643, "beta": 110.13}, "sites": [["Lu", "2a", 0, 0, 0], ["Bi", "2a", 0, 0.6666, 0], ["Cl", "4c", 0.2173, 0.8405, 0.2381], ["Cl", "4c", 0.228, 0.0102, 0.762], ["Cl", "4c", 0.2482, 0.1489, 0.2391]]}}, "notes_on_the_results": {"notes": ["The strongest bonds, judged by their lengths, form layers, and the shortest contact between those is Cl–Cl at 3.62 Å.", "The formation energy is relative to hcp Lu (ferromagnetic in r²SCAN+rVV10, unlike the real metal; the moments lower that metal by about 25 meV per Lu atom), rhombohedral Bi and Cl₂ molecules.", "No moments survive from a start with parallel spins.", "The band gap is indirect, from a point near k = (0.23, 0.08, 0.25) to a point near k = (0.03, 0, 0.2). At their nearest, the two edges' k-points lie 0.23 Å⁻¹ apart. The least direct gap lies at a point near k = (0.18, 0.02, 0.25). Here k is in the reciprocal axes of the conventional cell."]}, "run_times": {"relaxation_and_ground_state": ["The learned potential PET-MAD, first guess at the structure, which DFT may not use (8 atoms): 10 s on 4 vCPUs (Intel Xeon).", "r²SCAN+rVV10 single point, 2 runs (8 atoms): 5 s (24 k-points) and 17 s (36 k-points, spin-polarised) on 4 vCPUs.", "r²SCAN+rVV10 relaxation (8 atoms, 36 k-points, 8 steps): 27 s on 4 vCPUs (Intel Xeon).", "r²SCAN+rVV10 relaxation (8 atoms, 180 k-points, 2 steps): 15 s on 16 vCPUs (Intel Xeon).", "r²SCAN+rVV10 single point with band energies (8 atoms, 36 k-points, bands at 98 k-points): 11 s on 16 vCPUs (Intel Xeon).", "r²SCAN+rVV10 single point with band energies, 2 runs (8 atoms, 36 k-points): 8 s (bands at 28 k-points) and 14 s (bands at 44 k-points) on 4 vCPUs.", "r²SCAN+rVV10+SOC single point with band energies, 2 runs (8 atoms, 24 k-points): 7 s (bands at 15 k-points) and 16 s (with a search for the band edges over many further k-points) on 16 vCPUs (Intel Xeon).", "Together these used 18 vCPU-minutes."]}}